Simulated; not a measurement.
{"formula": "Ni5Te4", "space_group": "I4/m", "property": "magnetic ground state among collinear orders", "method": {"name": "r²SCAN", "program": "dft", "known_error": "On metals of V to Ni other than oxides and halides in our tests, it told rightly whether a magnet has a net moment or is an antiferromagnet in 82 of 96, made strong magnets' net moments 14% too large on average, and gave moments to 13 of 22 that have no magnetic order. Its competing phases and elements may have used any of our builds. Put on one zero, their energies agreed within 0.13 meV per atom in nine of ten, but about one magnetic run in fifty ended in another state."}, "notes": ["The moments are spins alone, and a site's is that within a sphere whose radius is about 0.4 of its atom's shortest bond.", "A label such as Ni2 counts that element's sites, in the structure's order.", "The values with spin–orbit coupling rest on a further run, with no atom moved and the spins started along c. All the others leave it out.", "Plain r²SCAN's moments in the antiferromagnetic metals that we tested were about right where the measured ones are large, but 1 to 2 μB too high where those are about 2 μB or less. Plain r²SCAN also gives moments, small or large, to many metals that have no magnetic order."], "caution": "Some of these results are doubtful; see the notes after them.", "values": {"magnetic_order": "antiferromagnetic", "kind_of_order_is_decided_in_this_method": false, "net_moment_μB_per_formula_unit": 0.0, "site_moments_μB": {"Ni2": [0.33, -0.33]}, "with_spin_orbit": {"sizes_of_spin_moments_μB": {"Ni": {"from": 0.0, "to": 0.36}}}, "without_it_on_the_same_k_points": {"sizes_of_spin_moments_μB": {"Ni": {"from": 0.0, "to": 0.38}}}, "list_of_orders": [{"order": "the ground state's order (spins opposed in all of the Ni2–Ni2 pairs at 2.62 Å and all at 4.80 Å)", "energy_meV_per_magnetic_atom": -3.9}, {"order": "no moments", "energy_meV_per_magnetic_atom": 0}]}, "structure": {"cell": {"a": 9.257, "c": 3.822}, "sites": [["Ni", "2a", 0, 0, 0], ["Ni", "8h", 0.3237, 0.406, 0], ["Te", "8h", 0.0813, 0.2657, 0]], "relaxed_in": "r²SCAN", "starting_structure": "a calculated one from the Open Quantum Materials Database"}, "ground_state": {"method": "r²SCAN", "program": "dft", "energy_above_hull_meV_per_atom": 57}, "notes_on_the_results": {"notes": ["By their coarse meshes of k-points, the list's energies can be several meV off.", "Another structure of this formula, one from our own calculations in space group Immm, lies 47 meV per atom below the crystal.", "The magnetic order is undecided, since the lowest states are too close to rank with confidence. The values are for one of them. Spins are opposed in all of the Ni2–Ni2 pairs at 2.62 Å and in none at 3.70 Å. The spins form (110) layers 1.1 to 3.0 Å apart, two up and two down. DFT often gives a metal weak moments that the real one lacks, so this one's may not be real.", "This is the lowest state found from eight collinear starts. The list's distances and energies, per magnetic atom, are from rougher runs with fewer k-points, on the structure relaxed from parallel spins. With the two compared states relaxed and with the full k-points, this state lies 2.2 meV per magnetic atom below the state without moments. The atoms that count as magnetic here are 4/5 of the Ni."]}}